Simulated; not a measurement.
{"formula": "Tl3BrF2", "space_group": "P2_1/m", "property": "band gap under pressure", "method": {"name": "r²SCAN+rVV10, from cells of slightly less and more volume with the shape and atoms relaxed, at 0 K", "program": "dft", "known_error": "In our tests of r²SCAN on nine mostly stiff crystals without moments, the gap's dE/d ln V was on average 1.0 eV from the measured one and its dE/dP 7 meV per GPa, though a soft crystal's error per GPa can be many times that."}, "notes": ["The slopes leave out spin–orbit coupling, which can change them.", "The remaining notes are on the crystal's structure and ground state.", "Without spin–orbit coupling, the gap in r²SCAN+rVV10 of a halide of Tl or Pb is typically about 10% too narrow.", "With spin–orbit coupling a gap in r²SCAN+rVV10 is usually too narrow, so it needn't be nearer the real one than the gap without."], "values": {"gap_slope_with_pressure_meV_per_GPa": -187, "gap_slope_with_log_volume_eV": 3.49, "least_direct_gap_slope_with_log_volume_eV": 3.53, "hydrostatic_bulk_modulus_GPa": 18.7}, "structure": {"cell": {"a": 6.97, "b": 6.13, "c": 7.405, "beta": 102.95}, "sites": [["Tl", "2e", 0.1098, 0.25, 0.4594], ["Tl", "2e", 0.1891, 0.25, 0.9551], ["Tl", "2e", 0.6141, 0.25, 0.7592], ["Br", "2e", 0.6291, 0.25, 0.3393], ["F", "4f", 0.0923, 0.5001, 0.2009]], "relaxed_in": "r²SCAN+rVV10", "starting_structure": "a calculated one from the Alexandria database"}, "ground_state": {"method": "r²SCAN+rVV10", "program": "dft", "energy_above_hull_meV_per_atom": 22, "band_gap_eV": 3.2, "band_gap_with_spin_orbit_eV": 2.96, "magnetic_order": "none"}, "notes_on_the_results": {"notes": ["With 2% less and more volume (steps of 0.02 in ln V), and the shape and atoms relaxed, the pressure changes by +0.40 and −0.35 GPa, which is a bulk modulus of 18.7 GPa. Each 1% of volume changes a by 0.36%, b by 0.24% and c by 0.42%, and the angles too.", "The r²SCAN+rVV10 gap changes by −71 meV when squeezed and by +69 meV when stretched, so dE/d ln V is 3.49 eV and dE/dP is −187.0 meV per GPa.", "The least direct gap changes by −73 meV when squeezed and by +68 meV when stretched, so its dE/d ln V is 3.53 eV and its dE/dP is −188.9 meV per GPa."]}, "run_times": {"this_property": ["r²SCAN+rVV10 relaxation in a fixed cell, 9 runs (12 atoms, 120 k-points): from 5 s (1 step) to 26 s (5 steps) on 16 vCPUs, summing to 96 s.", "r²SCAN+rVV10 single point with band energies, 3 runs (12 atoms, 36 k-points): from 4 s (bands at 54 k-points) to 5 s (bands at 53 k-points) on 16 vCPUs (AMD EPYC), summing to 13 s.", "Together these used 29 vCPU-minutes."]}}